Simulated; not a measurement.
{"title": "Next cycle's ligand exchange, on α-cristobalite SiO₂(101) with 4.9 single silanols per nm²: first GeCl₄ binds at O–H and loses Cl as HCl; then H₂O replaces the grafted group's Cl with OH, releasing HCl (three times); and in this step InMe₃ binds at the grafted group's O–H and loses Me as CH₄", "sort": "next cycle's ligand exchange", "process": "Steps of this sort occur in a precursor's half-cycle of atomic layer deposition. These molecules and this surface are one of many combinations that were calculated for comparison, and need not be a working process.", "equation": "Ge–O–H* + InMe₃ → Ge–O–InMe₂* + CH₄", "notation": "A star marks what is bound to the surface. The atoms before a grafted atom count the surface's hydrogens that its ligands have taken, and it may be bonded to more. Me is methyl.", "surface": "α-cristobalite SiO₂(101) with 4.9 single silanols per nm², carrying the product of O–H* + GeCl₄ → O–GeCl₃* + HCl, and then of O–GeCl₃* + H₂O → O–GeCl₂(OH)* + HCl, and then of O–GeCl₂(OH)* + H₂O → O–GeCl(OH)₂* + HCl, and then of O–GeCl(OH)₂* + H₂O → O–Ge(OH)₃* + HCl. Its Ge atom is bonded to one O of the face's own", "molecules": ["GeCl₄, germanium tetrachloride", "H₂O, water", "InMe₃, trimethylindium (TMIn)", "CH₄, methane"], "series": [{"series": "on α-cristobalite SiO₂(101) with 4.9 single silanols per nm²: first GeCl₄ binds at O–H and loses Cl as HCl; then H₂O replaces the grafted group's Cl with OH, releasing HCl (three times); and in this step MMe₃ binds at the grafted group's O–H and loses Me as CH₄", "what_changes": "the central atom M", "here": "In"}, {"series": "on α-cristobalite SiO₂(101) with 4.9 single silanols per nm², at a grafted M–OH: InMe₃ binds at O–H and loses Me as CH₄", "what_changes": "the hydroxide or amide that is grafted beneath", "here": "Ge(OH)₃"}], "method": {"slab": "The slab was cut from the bulk crystal, with two sheets of tetrahedra. Its lowest layers are held at the bulk's places, and their cut bonds are capped with H. Its top was annealed with the learned potential PET-MAD-S 1.6, and r²SCAN+rVV10 then chose among several forms. The cell has r²SCAN+rVV10's own lattice constants. For this record DFT relaxed all but the 40 held atoms of the slab's 118 (GeSi₃₂H₁₈O₆₇), in a periodic cell of 12.86 by 12.86 Å at 99° (1.63 nm²) that is 27.5 Å high. Any DFT that went into making the slab beforehand, as for its lattice constants, was done in our DFT code, another plane-wave PAW code.", "dft": "Plane-wave PAW DFT in VASP 6.6.1, with a cutoff of 500 eV, the Γ point alone, Gaussian smearing of 0.01 eV and a dipole correction. Each gas is one molecule in a box, at the same cutoff. The PAW datasets are VASP's C_GW_new, Ge_d, H_GW, In_d, O_GW_new and Si, whose projectors are applied in real space on slabs. Structures were converged on r²SCAN+rVV10's own forces, to 0.03 eV/Å unless a doubt says otherwise, by our optimiser, in which a learned potential only chooses the next point. Each energy is then a single point from a fresh start, with its total moment held at a whole number. Where a closed shell on a slab had orbitals that polarise easily, or a narrow gap, a start with opposed moments was tried too, and a triplet if that won, if the gap was narrow or, in r²SCAN+rVV10, if one atom had filled and empty levels close together. A molecule with a small gap was tried at other total moments. Other methods began from r²SCAN+rVV10's moments, and on a slab kept an open shell's total. The lowest state is given, and that search can miss a lower one. The values in HSE06-D3(BJ), rev-vdW-DF2 and RPBE are such single points on r²SCAN+rVV10's structures, and not those methods' own minima or saddles. RPBE has no dispersion term, so can put a state that dispersion binds, as it does a large adsorbed molecule, far too high. Short launches in RPBE start each run, seed its spins, and print the charges of r²SCAN+rVV10's orbitals, which they then hold still. Their energies and forces, of which VASP can warn, aren't used.", "search": "Paths were searched with the potential PET-MAD (PET-MAD-S 1.6, learned from r²SCAN without spin), with D3(BJ) added. From 8 choices of reacting atoms it relaxed 224 poses with the bonds half made, tried to climb from 32 of them to saddles, and drove the bonds from 20 other starts, and found 52 paths, repeats included. The choices were of these sorts: at an OH bonded to one Ge, with that group's own hydrogen; at an OH bonded to one Ge, with the proton of a neighbour, an OH bonded to one Ge. A second learned potential made 185 further searches for saddles and relaxed 200 poses of the adsorbed gas. 6 of the lowest paths were then tried in DFT. The record gives one that runs downhill from the gas if there is one, and otherwise the lowest, preferring those without side reactions. Each saddle has a negative curvature in DFT, and was followed down on both sides. A lower path, or another reaction altogether, may exist. Any barrier between the gas and the path's start wasn't searched for in DFT.", "clusters": "A value “on a cluster” is the slab's in HSE06-D3(BJ), plus the named method's less HSE06-D3(BJ)'s on C3H13GeInO, which is cut from each structure around the reacting atoms, with H on its 3 cut bonds. A gas is its own cluster. Those runs are PySCF's, all-electron and scalar-relativistic (X2C), with density fitting and no counterpoise correction. The functionals are in x2c-TZVPPall with added diffuse functions, and the VV10 and rVV10 terms are evaluated on densities that were converged without them. CCSD(T) is on restricted Hartree–Fock orbitals in x2c-TZVPPall, with a frozen core, and without the empty natural orbitals that MP2 and HSE06 hardly fill. MP2 adds those orbitals and the step to x2c-QZVPPall with diffuse functions, without extrapolating. Whatever the cluster leaves out, such as most of a molecule's binding by dispersion, stays the hybrid's. As a test of the cut, the change from r²SCAN+rVV10 to HSE06-D3(BJ) in the barrier differs by 0.03 eV between cluster and slab, or 5% of that value. In six other cases, ωB97M-V's values on a cluster lay a mean 0.07 eV (6%) from its values on the whole slab in our DFT code, mostly binding more, and 0.19 eV (25%) for one adsorption.", "zero_point_terms": "They are harmonic, from the vibrations of 16 atoms at and around the reacting bonds, with all the others held. Each is for r²SCAN+rVV10's own states, and needn't suit a method whose value is between others. DFT's are from central differences of 0.03 Å, which soften the turning of an X–H, so that a free H₂'s or HF's reads up to about 200i cm⁻¹. "}, "known_errors": ["This sort of step missed our check against measurements. Against 4 measured apparent activation energies, of silanes with silica's OH and of water with Al–CH₃, with zero-point terms added, r²SCAN+rVV10 was off by 0.27 eV on average (31% of their mean size), and too low in 2. On the same structures the error was 0.26 eV (30%) in HSE06-D3(BJ), 0.28 eV (33%) in rev-vdW-DF2, 0.48 eV (56%) in RPBE. Of 5 differences over 0.3 eV between those cases, r²SCAN+rVV10 had the right sign in 3, and was off by 0.45 eV (55%) on average. One reference was measured in supercritical CO₂, and one is our slope through two measured rates. No barrier of a metal precursor, or on a nitride, was checked. As a rough test of energies, one molecule's ligand exchanges in r²SCAN+rVV10 released this share of a whole cycle's measured heat, which includes the film's condensation: 72% for Al₂O₃. These checks, and any counts of repeated searches, are from calculations in our DFT code, another code. On our DFT code's structures for 81 cases, VASP's barriers and energies differed from that code's by a mean 0.016 eV in r²SCAN+rVV10 (1.4% of their mean size), by 0.009 eV or less in HSE06-D3(BJ) and RPBE (under 1%), and by 0.031 eV in rev-vdW-DF2 (3%). In the 38 quickest of 64 cases that were repeated whole, r²SCAN+rVV10's values differed by a median 0.013 eV (1%). But three of those searches ended with another path or site, and had values up to fourfold, or 1.5 eV, apart.", "In 97 random steps of this kind, searched with one potential, a second search with twice the tries found a path more than 0.1 eV lower, or one with no barrier, in 16, where barriers averaged 0.9 eV. Three slower ones hadn't ended, and neither search can find a mechanism that wasn't among its routes.", "In our DFT code, a finer k-mesh moved barriers and reaction energies by under 0.01 eV on average (under 1%), and by 0.17 eV at most.", "Energies are electronic ones, extrapolated to no smearing, with no zero-point, thermal or entropy terms and no spin–orbit coupling. They hold for this slab and coverage, and the slab's size wasn't varied for this case."], "reacting_bonds": {"site_and_mechanism": "at an OH bonded to one Ge, with that group's own hydrogen", "bonds_to_form": ["H116–C120", "In119–O115"], "bonds_to_break": ["O115–H116", "In119–C120"]}, "outcome": "One saddle was found on the path.", "values": [{"quantity": "barrier", "definition": "The energy of the saddle less that of the path's start.", "eV": {"r²SCAN+rVV10": 0.65, "CCSD(T) on a cluster": 0.83, "HSE06-D3(BJ)": 0.7, "rev-vdW-DF2": 0.6, "RPBE": 0.63, "ωB97M-V on a cluster": 0.83}, "agreement": "The slab's 3 methods with dispersion span 0.10 eV, or 15% of r²SCAN+rVV10's value.", "zero_point_term_to_add_eV": {"r²SCAN+rVV10": -0.1}}, {"quantity": "saddle's energy from the gas", "definition": "The energy of the saddle less that of the reactants apart. It's negative where the saddle lies below the gas's level.", "eV": {"r²SCAN+rVV10": -0.26, "CCSD(T) on a cluster": -0.11, "HSE06-D3(BJ)": -0.2, "rev-vdW-DF2": -0.15, "RPBE": 0.67, "ωB97M-V on a cluster": -0.12}, "agreement": "The slab's 3 methods with dispersion agree on the sign, and span 0.11 eV, or 42% of r²SCAN+rVV10's value. RPBE, without dispersion, has the opposite sign to r²SCAN+rVV10.", "zero_point_term_to_add_eV": {"r²SCAN+rVV10": -0.06}}, {"quantity": "reverse barrier", "definition": "The energy of the saddle less that of the path's end.", "eV": {"r²SCAN+rVV10": 1.57, "CCSD(T) on a cluster": 1.69, "HSE06-D3(BJ)": 1.51, "rev-vdW-DF2": 1.52, "RPBE": 1.43, "ωB97M-V on a cluster": 1.62}, "agreement": "The slab's 3 methods with dispersion span 0.06 eV, or 4% of r²SCAN+rVV10's value.", "zero_point_term_to_add_eV": {"r²SCAN+rVV10": -0.14}}, {"quantity": "largest rise", "definition": "Each method's own largest rise from one state to a later one, between the reactants and the products, among the states that it calculated. In r²SCAN+rVV10 it's from the path's start to the saddle.", "eV": {"r²SCAN+rVV10": 0.65, "CCSD(T) on a cluster": 0.83, "HSE06-D3(BJ)": 0.7, "rev-vdW-DF2": 0.6, "RPBE": 0.67, "ωB97M-V on a cluster": 0.83}, "agreement": "The slab's 3 methods with dispersion span 0.10 eV, or 15% of r²SCAN+rVV10's value.", "zero_point_term_to_add_eV": {"r²SCAN+rVV10": -0.1}}, {"quantity": "adsorption energy", "definition": "The energy of the path's start less that of the reactants apart. It's negative where the gas binds, before it reacts. Only places near the reacting sites were searched.", "eV": {"r²SCAN+rVV10": -0.91, "CCSD(T) on a cluster": -0.94, "HSE06-D3(BJ)": -0.9, "rev-vdW-DF2": -0.75, "RPBE": 0.04, "ωB97M-V on a cluster": -0.94}, "agreement": "The slab's 3 methods with dispersion agree on the sign, and span 0.16 eV, or 18% of r²SCAN+rVV10's value. RPBE, without dispersion, has the opposite sign to r²SCAN+rVV10.", "zero_point_term_to_add_eV": {"r²SCAN+rVV10": 0.05}}, {"quantity": "reaction energy", "definition": "The energy of the products apart less that of the reactants apart. It's negative where the step releases energy. The surface after was relaxed from this path's end, and may not be in its lowest form.", "eV": {"r²SCAN+rVV10": -1.67, "CCSD(T) on a cluster": -1.66, "HSE06-D3(BJ)": -1.58, "rev-vdW-DF2": -1.56, "RPBE": -0.81, "ωB97M-V on a cluster": -1.59}, "agreement": "The slab's 3 methods with dispersion agree on the sign, and span 0.11 eV, or 7% of r²SCAN+rVV10's value. RPBE, without dispersion, has the same sign as r²SCAN+rVV10.", "zero_point_term_to_add_eV": {"r²SCAN+rVV10": 0.05}}, {"quantity": "reaction energy to the lowest product found", "definition": "The same equation's energy, to the lowest product of a separate search over sites and conformers, which a learned potential proposed and DFT relaxed. No path to that product was calculated. This case's series take this value. Its route or site, before it relaxed: at an OH bonded to one Ge, with that group's own hydrogen. In it O113 is bonded to Ge112 and In119; In119 is bonded to O113, C128, C120 and O105.", "eV": {"r²SCAN+rVV10": -1.88, "HSE06-D3(BJ)": -1.76, "rev-vdW-DF2": -1.74, "RPBE": -1.16}, "agreement": "The slab's 3 methods with dispersion agree on the sign, and span 0.14 eV, or 7% of r²SCAN+rVV10's value. RPBE, without dispersion, has the same sign as r²SCAN+rVV10."}, {"quantity": "reaction energy before anything leaves", "definition": "The energy of the path's end less that of the reactants apart.", "eV": {"r²SCAN+rVV10": -1.83, "CCSD(T) on a cluster": -1.81, "HSE06-D3(BJ)": -1.71, "rev-vdW-DF2": -1.67, "RPBE": -0.76, "ωB97M-V on a cluster": -1.74}, "agreement": "The slab's 3 methods with dispersion agree on the sign, and span 0.16 eV, or 9% of r²SCAN+rVV10's value. RPBE, without dispersion, has the same sign as r²SCAN+rVV10.", "zero_point_term_to_add_eV": {"r²SCAN+rVV10": 0.08}}, {"quantity": "desorption energy of what leaves", "definition": "The energy of the products apart less that of the path's end. It includes the surface's relaxation afterwards, and no barrier to it was searched for.", "eV": {"r²SCAN+rVV10": 0.16, "CCSD(T) on a cluster": 0.15, "HSE06-D3(BJ)": 0.13, "rev-vdW-DF2": 0.12, "RPBE": -0.05, "ωB97M-V on a cluster": 0.15}, "agreement": "The slab's 3 methods with dispersion agree on the sign, and span 0.04 eV, or 25% of r²SCAN+rVV10's value. RPBE, without dispersion, has the opposite sign to r²SCAN+rVV10.", "zero_point_term_to_add_eV": {"r²SCAN+rVV10": -0.03}}], "rate_constants": {"about": "log₁₀ of rates in s⁻¹ over one saddle at one site, by harmonic transition-state theory. Each takes its method's energies, and r²SCAN+rVV10's quantum vibrations of the atoms that the zero-point terms cover, with those under 50 cm⁻¹ raised to that. The spread is that of the methods with dispersion. It isn't the whole error, since tunnelling, other paths, anharmonic motion and the other atoms' entropy are left out. None is given where a barrier is too low for the theory, or from a molecule that the method binds by under 3kT. They haven't been checked against measurements, and aren't rates of growth or etching.", "tables": [{"of": "From the gas over the saddle. It's for a free site and an ideal gas at 1 Torr, and holds while adsorbed molecules mostly desorb again. None is given where they would mostly fill the site.", "rates": [{"celsius": 100, "log10_per_second": {"r²SCAN+rVV10": 4.3, "CCSD(T) on a cluster": 2.3, "HSE06-D3(BJ)": 3.5, "rev-vdW-DF2": 2.8, "RPBE": -8.3, "ωB97M-V on a cluster": 2.4}, "spread_in_decades": 2.0}, {"celsius": 200, "log10_per_second": {"r²SCAN+rVV10": 3.5, "CCSD(T) on a cluster": 1.9, "HSE06-D3(BJ)": 2.9, "rev-vdW-DF2": 2.3, "RPBE": -6.4, "ωB97M-V on a cluster": 2.0}, "spread_in_decades": 1.6}, {"celsius": 300, "log10_per_second": {"r²SCAN+rVV10": 2.9, "CCSD(T) on a cluster": 1.7, "HSE06-D3(BJ)": 2.5, "rev-vdW-DF2": 2.0, "RPBE": -5.2, "ωB97M-V on a cluster": 1.7}, "spread_in_decades": 1.2}, {"celsius": 400, "log10_per_second": {"r²SCAN+rVV10": 2.6, "CCSD(T) on a cluster": 1.5, "HSE06-D3(BJ)": 2.2, "rev-vdW-DF2": 1.8, "RPBE": -4.3, "ωB97M-V on a cluster": 1.6}, "spread_in_decades": 1.1}]}, {"of": "From the path's start over the saddle. The molecule can desorb instead, so this doesn't rank gases by how readily they react.", "rates": [{"celsius": 100, "log10_per_second": {"r²SCAN+rVV10": 5.2, "CCSD(T) on a cluster": 2.7, "HSE06-D3(BJ)": 4.5, "rev-vdW-DF2": 5.9, "RPBE": null, "ωB97M-V on a cluster": 2.8}, "spread_in_decades": 3.2}, {"celsius": 200, "log10_per_second": {"r²SCAN+rVV10": 6.7, "CCSD(T) on a cluster": 4.8, "HSE06-D3(BJ)": 6.2, "rev-vdW-DF2": 7.3, "RPBE": null, "ωB97M-V on a cluster": 4.8}, "spread_in_decades": 2.5}, {"celsius": 300, "log10_per_second": {"r²SCAN+rVV10": 7.8, "CCSD(T) on a cluster": 6.1, "HSE06-D3(BJ)": 7.3, "rev-vdW-DF2": 8.2, "RPBE": null, "ωB97M-V on a cluster": 6.2}, "spread_in_decades": 2.1}, {"celsius": 400, "log10_per_second": {"r²SCAN+rVV10": 8.5, "CCSD(T) on a cluster": 7.1, "HSE06-D3(BJ)": 8.1, "rev-vdW-DF2": 8.9, "RPBE": null, "ωB97M-V on a cluster": 7.1}, "spread_in_decades": 1.8}]}, {"of": "Backwards from the path's end over the saddle. The molecule can desorb instead, so this doesn't rank gases by how readily they react.", "rates": [{"celsius": 100, "log10_per_second": {"r²SCAN+rVV10": -7.5, "CCSD(T) on a cluster": -9.2, "HSE06-D3(BJ)": -6.7, "rev-vdW-DF2": null, "RPBE": null, "ωB97M-V on a cluster": -8.2}}, {"celsius": 200, "log10_per_second": {"r²SCAN+rVV10": -3.5, "CCSD(T) on a cluster": null, "HSE06-D3(BJ)": null, "rev-vdW-DF2": null, "RPBE": null, "ωB97M-V on a cluster": null}}]}]}, "notes": ["HSE06-D3(BJ)'s exact exchange is on VASP's coarser grid (PRECFOCK = Fast). "], "states": {"about": "All of these are r²SCAN+rVV10's, unless a key names another method. An atom's number is its place in the cell, and a bonded neighbour is any atom within about 1.3 times the sum of the covalent radii, which at a saddle can be a mere contact. Energies count from the surface before the step, with any arriving gas far away. An imaginary wavenumber is from DFT's curvature along a direction that the optimiser's model gave, so its size is roughly a lower limit. Stiff vibrations are the harmonic ones above 1300 cm⁻¹, of the atoms around the reacting bonds alone. A slab's gap and edges are those of the whole thin slab at its k-points, surface states and underside included, so they aren't the material's own. Where a molecule has no bound empty level, its LUMO is a state of its box. The dipole is the whole cell's, and is positive where its positive end is on top. Bader's charges are from VASP's smooth valence density, in basins that critic2 found, and in tests lay up to 0.23 e from those of our DFT code (about 6% of Si's, and 10% of H's). ", "in_order": [{"state": "the surface before the step", "is": "a minimum", "lengths_Å": {"O115–H116": 0.96}, "stiff_vibrations_per_cm": [3807], "bonded_neighbours_Å": {"O115": "H116 0.96, Ge112 1.74", "H116": "O115 0.96"}, "bader_charges_e": {"O115": -1.24, "H116": 0.65}, "gap_eV": {"r²SCAN+rVV10": 6.47, "HSE06-D3(BJ)": 7.57}, "band_edges_from_the_vacuum_eV": {"r²SCAN+rVV10": {"highest_filled": -8.07, "lowest_empty": -1.61}, "HSE06-D3(BJ)": {"highest_filled": -9.0, "lowest_empty": -1.44}}, "dipole_e_Å": 0.05}, {"state": "the arriving gas", "is": "a molecule of InC₃H₉", "lengths_Å": {"In119–C120": 2.17}, "bonded_neighbours_Å": {"In119": "C120 2.17, C124 2.17, C128 2.17", "C120": "H123 1.09, H122 1.09, H121 1.09, In119 2.17"}, "bader_charges_e": {"In119": 1.19, "C120": -0.32}, "homo_lumo_gap_eV": {"r²SCAN+rVV10": 4.72, "HSE06-D3(BJ)": 5.37}}, {"state": "the path's start", "is": "a minimum", "energy_eV": -0.91, "lengths_Å": {"H116–C120": 2.98, "In119–O115": 2.46, "O115–H116": 0.96, "In119–C120": 2.18}, "bonded_neighbours_Å": {"O115": "H116 0.96, Ge112 1.77, In119 2.46", "H116": "O115 0.96", "In119": "C128 2.17, C120 2.18, C124 2.19, O115 2.46", "C120": "H121 1.09, H122 1.09, H123 1.09, In119 2.18"}, "bader_charges_e": {"O115": -1.28, "H116": 0.66, "In119": 1.27, "C120": -0.28, "sum over the atoms from the gas": 0.01}, "gap_eV": {"r²SCAN+rVV10": 3.89, "HSE06-D3(BJ)": 4.67}, "dipole_e_Å": -0.03}, {"state": "the saddle", "is": "a saddle", "energy_eV": -0.26, "lengths_Å": {"H116–C120": 1.51, "In119–O115": 2.3, "O115–H116": 1.14, "In119–C120": 2.39}, "angles_deg": {"O115–H116–C120": 162, "In119–C120–H116": 62, "H116–O115–In119": 67, "C120–In119–O115": 68}, "imaginary_wavenumber_per_cm": 962, "bonded_neighbours_Å": {"O115": "H116 1.14, Ge112 1.73, In119 2.30", "H116": "O115 1.14, In119 2.14", "In119": "H116 2.14, C128 2.14, C124 2.15, C120 2.39, O115 2.30", "C120": "H121 1.09, H123 1.10, H122 1.10, In119 2.39"}, "bader_charges_e": {"O115": -1.29, "H116": 0.54, "In119": 1.34, "C120": -0.39}, "gap_eV": {"r²SCAN+rVV10": 4.68, "HSE06-D3(BJ)": 5.44}, "dipole_e_Å": 0.09}, {"state": "the path's end", "is": "a minimum", "energy_eV": -1.83, "lengths_Å": {"H116–C120": 1.09, "In119–O115": 2.12, "O115–H116": 2.52, "In119–C120": 3.15}, "bonded_neighbours_Å": {"O115": "Ge112 1.70, In119 2.12", "H116": "C120 1.09", "In119": "O115 2.12, C128 2.13, C124 2.14", "C120": "H123 1.09, H121 1.09, H122 1.09, H116 1.09"}, "bader_charges_e": {"O115": -1.24, "H116": 0.06, "In119": 1.39, "C120": -0.08}, "gap_eV": {"r²SCAN+rVV10": 4.9, "HSE06-D3(BJ)": 5.7}, "dipole_e_Å": -0.04}, {"state": "the surface after the step", "is": "a minimum", "lengths_Å": {"In119–O115": 2.12}, "bonded_neighbours_Å": {"O115": "Ge112 1.70, In119 2.12", "In119": "O115 2.12, C128 2.13, C124 2.14"}, "bader_charges_e": {"O115": -1.23, "In119": 1.39}, "gap_eV": {"r²SCAN+rVV10": 4.88, "HSE06-D3(BJ)": 5.67}, "band_edges_from_the_vacuum_eV": {"r²SCAN+rVV10": {"highest_filled": -6.76, "lowest_empty": -1.88}, "HSE06-D3(BJ)": {"highest_filled": -7.35, "lowest_empty": -1.68}}, "dipole_e_Å": -0.18}, {"state": "the leaving gas", "is": "a molecule of CH₄", "lengths_Å": {"H116–C120": 1.09}, "bonded_neighbours_Å": {"H116": "C120 1.09", "C120": "H121 1.09, H116 1.09, H122 1.09, H123 1.09"}, "bader_charges_e": {"H116": -0.01, "C120": 0.04}, "homo_lumo_gap_eV": {"r²SCAN+rVV10": 9.67, "HSE06-D3(BJ)": 10.15}}]}, "structures": {"about": "Positions in Å of the reacting groups and the atoms that hold them, with the vacuum along +z. The slab is periodic in its plane, so two bonded atoms may be printed a cell apart. The minima and saddles are r²SCAN+rVV10's.", "the path's start": "Ge112 1.08 11.91 15.35; O115 0.84 10.73 16.64; H116 0.60 11.12 17.49; In119 0.41 8.30 16.69; C120 0.19 8.50 18.85; H121 1.15 8.74 19.33; H122 -0.17 7.57 19.30; H123 -0.53 9.29 19.10; C124 -1.49 8.32 15.60; H125 -2.14 9.09 16.03; H126 -1.96 7.33 15.73; H127 -1.34 8.51 14.54; C128 2.28 7.74 15.77; H129 2.22 6.75 15.30; H130 2.53 8.46 14.98; H131 3.10 7.73 16.50", "the saddle": "Ge112 1.13 11.84 15.38; O115 1.11 10.40 16.32; H116 0.73 10.04 17.34; In119 0.51 8.18 16.31; C120 0.33 9.14 18.49; H121 1.24 9.17 19.10; H122 -0.19 8.21 18.75; H123 -0.35 9.92 18.84; C124 -1.50 8.20 15.53; H125 -2.05 9.01 16.01; H126 -1.97 7.24 15.73; H127 -1.46 8.37 14.45; C128 2.36 7.13 16.07; H129 2.19 6.07 15.87; H130 2.89 7.57 15.22; H131 2.97 7.24 16.96", "the path's end": "Ge112 1.01 11.86 15.46; O115 0.83 10.72 16.71; H116 0.35 9.15 18.63; In119 0.72 8.79 15.84; C120 0.21 8.09 18.87; H121 1.10 7.52 18.63; H122 -0.66 7.69 18.33; H123 0.02 8.01 19.94; C124 -1.35 8.42 15.44; H125 -1.94 9.14 16.01; H126 -1.61 7.40 15.70; H127 -1.51 8.58 14.37; C128 2.66 7.92 15.95; H129 2.61 6.83 15.99; H130 3.24 8.21 15.07; H131 3.16 8.30 16.84"}, "run_times": ["search for the lowest product with the learned potential PET-MAD and D3(BJ), 5 runs (117 to 131 atoms): 473 to 771 s each on 16 vCPUs (AMD EPYC, Intel Xeon).", "first guesses at the step's saddles with the learned potential PET-MAD and D3(BJ), 5 runs (117 to 131 atoms): 321 to 652 s each on 16 vCPUs (AMD EPYC, Intel Xeon).", "relaxations with a learned potential, and not DFT, 6 runs (115 to 131 atoms): 29 to 78 s each on one shared H100.", "checks of the proposed structures with the learned potential PET-MAD and D3(BJ), 6 runs (117 to 131 atoms): 31 to 370 s each on 8 vCPUs (AMD EPYC, Intel Xeon).", "search for the step's paths with the learned potential PET-MAD and D3(BJ) (131 atoms): 3,149 s on 16 vCPUs (Intel Xeon).", "searches for saddles and their ends with a learned potential, and not DFT, 3 runs (131 atoms): 43 to 170 s each on one shared H100.", "single points of a molecule or a capped cluster in HSE06-D3(BJ), ωB97M-V, r²SCAN+rVV10, in a triple-zeta basis, in PySCF, 7 runs (5 to 19 atoms): 13 to 163 s each on 8 vCPUs (AMD EPYC, Intel Xeon).", "CCSD(T) of a molecule or a capped cluster in a triple-zeta basis, with MP2 in a quadruple-zeta one, in PySCF, 4 runs (5 to 14 atoms): 8 to 310 s each on 8 vCPUs (AMD EPYC, Intel Xeon).", "CCSD(T) of a molecule or a capped cluster in a triple-zeta basis, with MP2 in a quadruple-zeta one, in PySCF, 3 runs (19 atoms): 445 to 510 s each on 16 vCPUs (AMD EPYC)."]}